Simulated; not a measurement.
{"formula": "In4SnBi4", "space_group": "I4/m", "property": "plasma frequency and Fermi velocity", "method": {"name": "r²SCAN+rVV10", "program": "The DFT code and BoltzTraP2 26.3.1", "known_error": "In our tests on 28 metals, its plasma frequencies missed the measured ones by 13% in the median and were mostly too high, most of all in the magnets Fe and FeSn, at 1.7 and 2.6 times the measured."}, "notes": ["BoltzTraP2 interpolated the bands from 2256 irreducible k-points. The sums over the Fermi surface are at 300 K, without spin–orbit coupling. The plasma frequency is Drude's, unscreened. All electrons are taken to have one mean free path λ, which isn't calculated. Correlations that make electrons heavier are left out."], "caution": "The crystal's structure or ground state is in some doubt; see the notes after the results.", "values": {"plasma_frequency_eV": 6.15, "rms_fermi_velocity_1e5_m_per_s": 8.42, "resistivity_times_mean_free_path_1e-16_ohm_m2": 11.7, "lowest_plasma_frequency_eV": 6.04, "highest_plasma_frequency_eV": 6.35, "resistivity_times_mean_free_path_along_best_axis_1e-16_ohm_m2": 11.5, "resistivity_times_mean_free_path_along_worst_axis_1e-16_ohm_m2": 11.8}, "structure": {"cell": {"a": 10.887, "c": 4.357}, "sites": [["In", "8h", 0.3313, 0.3488, 0], ["Sn", "2a", 0, 0, 0], ["Bi", "8h", 0.0408, 0.3237, 0]], "relaxed_in": "r²SCAN+rVV10", "starting_structure": "a calculated one from the Alexandria database"}, "ground_state": {"method": "r²SCAN+rVV10", "program": "dft", "energy_above_hull_meV_per_atom": 131, "magnetic_order": "none"}, "notes_on_the_results": {"notes": ["The plasma frequency is 6.04 eV in the ab plane and 6.35 along c, with a root mean square of 6.15. On their own k-mesh, these sums have 0.58 states per eV and atom at the Fermi level.", "The resistivity times λ is 11.8 × 10⁻¹⁶ Ω m² in the ab plane and 11.5 along c, with a harmonic mean of 11.7.", "The remaining notes are on the crystal's structure and ground state.", "Started from a learned potential's guess instead, DFT relaxes the crystal into another form, with space group I4/m and 29.19 Å³ per atom, which is 8 meV per atom lower, and which the energy above the hull doesn't count."]}, "run_times": {"this_property": ["r²SCAN+rVV10 single point with band energies, 9 runs (9 atoms, 180 k-points): from 9 s (bands at 53 k-points) to 75 s (bands at 2,256 k-points) on 16 vCPUs (AMD EPYC), summing to 3.8 min.", "BoltzTraP2, band interpolation and Boltzmann transport, 5 runs (9 atoms, 7 bands): from 7 s (53 irreducible k-points) to 32 s (2,256 irreducible k-points) on 4 vCPUs (Intel Xeon), summing to 71 s.", "Together these used 66 vCPU-minutes."]}}